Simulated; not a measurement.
{"formula": "YAg2Zn9", "space_group": "R-3m", "property": "optical response and colour of a metal", "method": {"name": "r²SCAN", "program": "dft", "known_error": "In our tests on 21 metals, its reflectance near 633 nm missed the measured one by 4 percentage points in the median, but by 19 to 28 in copper, TiN and AuAl₂, and in an earlier test by 38 in VN."}, "notes": ["The spectrum is that of independent particles, without local fields or spin–orbit coupling. The free electrons' damping isn't calculated, but taken as 0.1 eV. The transitions between bands are smeared by 0.1 eV, and their lifetimes, which would smooth peaks and dips, are left out.", "A reflectance is a flat surface's at normal incidence, and the colour is that of its mirror reflection in daylight. They and ε are means over polarisations. The film is free-standing and has that mean ε, and the sunlight is AM1.5G. The sphere is far smaller than the wavelength, and a value for a range is a mean over photon energy. The dip is the lowest clear local minimum from 390 to 750 nm, and its place is only rough.", "The lowest plasmon is taken as the first energy at which ε₁ rises through zero with an ε₂ under 2, or under 5 if that zero is sharp. The strongest peak of energy loss can lie far higher. Over 8 eV ε₁ often grazes zero, so the plasmon can be many eV wide, and another zero could have counted. Its energy hasn't been tested against measurement."], "structure": {"cell": {"a": 5.155, "c": 24.656}, "sites": [["Y", "3a", 0, 0, 0], ["Ag", "6c", 0, 0, 0.1376], ["Zn", "3b", 0, 0, 0.5], ["Zn", "6c", 0, 0, 0.3334], ["Zn", "18h", 0.1641, 0.8359, 0.2472]], "relaxed_in": "r²SCAN", "starting_structure": "a calculated one from the Alexandria database"}, "values": {"unscreened_plasma_energy_of_free_electrons_eV": 3.78, "least_unscreened_plasma_energy_over_polarisations_eV": 3.53, "polarisation_of_plasmon_and_onset": "none, as they are those of the mean ε", "lowest_plasmon_eV": 11.69, "interband_onset_eV": null, "reflectance_percent": {"450 nm": 67, "550 nm": 62, "633 nm": 60, "650 nm": 60}, "permittivity_at_633_nm": {"ε1": 1.1, "ε2": 30}, "dip_in_reflectance": {"wavelength_nm": 670, "reflectance_percent": 59}, "interband_ε2": {"0.5 eV": 83, "0.75 eV": 50, "1 eV": 41, "1.25 eV": 41, "1.5 eV": 34, "2 eV": 29, "3 eV": 19, "5 eV": 4.7}, "colour_CIELAB": {"L*": 83, "a*": 1, "b*": -4, "C*": 4}, "sunlight_absorbed_by_an_opaque_piece_percent": 36, "daylight_through_a_10_nm_film_percent": 14, "width_of_hyperbolic_range_eV": 0.0, "absorption_of_a_small_sphere_in_water_um2_per_um3": {"400 to 700 nm": 9.4, "700 to 1350 nm": 3.9}, "mean_interband_ε2_from_800_to_2500_nm": 47}, "ground_state": {"method": "r²SCAN", "program": "dft", "energy_above_hull_meV_per_atom": 46, "magnetic_order": "none"}, "notes_on_the_results": {"notes": ["The free electrons' plasma energy is 3.78 eV (3.9 across c and 3.5 along c). The mean ε₁ first rises through zero at 0.89 eV, but with an ε₂ of 41 that is too damped to count as a plasmon. The lowest zero that is sharp, or has little loss, is the plasmon at 11.69 eV.", "The mean ε₂ of the transitions between bands is already over 1 at 0.3 eV, the lowest energy that is looked at, so no onset is given. A clear window, in which it stays under 1 just above the plasmon, is looked for only where the plasmon lies under 5 eV.", "At 633 nm, by axis, ε is 6.5 + 29i across c and −9.6 + 31i along c. Depending on the polarisation, it reflects 57% across c and 66% along c, a contrast of 10 points by the unrounded values.", "The absorption of a small sphere of it in water has no strong, clear peak between 0.5 and 5 eV, but rises to 90 μm² per μm³ by 5 eV. The sphere's plasmon needs ε₁ near −3.5 and a small ε₂.", "From 0.55 eV to 1.39 eV, ε₁ is negative for one polarisation and positive for another, and that is the widest of several such stretches. But to count as hyperbolic it has to be larger in size than ε₂ in both, and no such range is 0.05 eV wide. Within that stretch it comes nearest at 0.79 eV, where ε is −23 + 53i across c and 16 + 37i along c."]}, "run_times": {"this_property": ["r²SCAN single point with independent-particle optics (12 atoms, 338 k-points, 169-point k-mesh for the optics, 142 bands, k·p interpolation between the k-points): 85 s on 4 vCPUs (Intel Xeon)."]}}